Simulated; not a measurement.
{"formula": "La2Pt3CuZn4", "space_group": "P-4m2", "property": "relaxed structure and formation energy", "method": {"name": "r²SCAN", "program": "our DFT code", "known_error": "On alloys and other crystals with few anions or none in our tests, it missed measured formation enthalpies by 0.05 eV per atom and volumes by 1.5% on average. Its competing phases and elements may have used any of our builds. Put on one zero, their energies agreed within 0.13 meV per atom in nine of ten, but about one magnetic run in fifty ended in another state."}, "notes": ["A learned potential took the relaxation's first steps, and DFT finished it. No distortion of lower symmetry was looked for, except any that an order of spins or orbitals brings, so the crystal may be unstable against one.", "The values with spin–orbit coupling rest on a further run, with no atom moved. All the others leave it out. In our tests on six compounds, our DFT code and VASP differed by 0.01 eV per atom on average in the coupling's effect on the formation energy.", "The hull is built from a list of measured and predicted phases of these elements, in the same method. Most of those were relaxed by a learned potential and then loosely by DFT, which in a few left the potential's cell as it was.", "In our tests the cohesive energies of 22 transition metals missed by 0.4 eV per atom on average, and a compound carries its elements' errors in proportion.", "The states at the Fermi level are averaged over about 0.1 eV.", "A label such as Pt1 counts that element's sites, in the structure's order.", "The formation energy is relative to double hcp La, fcc Pt, fcc Cu and hcp Zn.", "Our list of phases has no other structure of this formula, so none was compared."], "values": {"formation_energy_eV_per_atom": -0.737, "energy_above_hull_meV_per_atom": 52, "cohesive_energy_eV_per_atom": 4.21, "band_gap_eV": 0.0, "states_at_fermi_level_per_eV_per_atom": 0.49, "unenhanced_sommerfeld_coefficient_mJ_per_K2_per_mol_of_atoms": 1.16, "density_g_per_cm3": 10.38, "volume_Å3_per_atom": 19.01, "magnetic_order": "none", "formation_energy_with_spin_orbit_eV_per_atom": -0.718, "band_gap_with_spin_orbit_eV": 0.0, "states_at_fermi_level_with_spin_orbit_per_eV_per_atom": 0.52, "dimensions_of_bonding": 3, "is_polar": false, "nearest_neighbours_Å": {"Cu–Zn": 2.49, "Pt–Zn": 2.49, "La–Pt": 3.2}, "neighbours": {"La": "6 Pt (4 at 3.20 and 2 at 3.40 Å), 8 Zn (4 at 3.25 and 4 at 3.45 Å) and 2 Cu at 3.40 Å", "Pt1": "4 Zn at 2.49 Å, 4 Cu at 2.96 Å and 4 La at 3.40 Å [distorted cuboctahedron]", "Pt2": "5 Zn (1 at 2.55 and 4 at 2.59 Å) and 4 La at 3.20 Å", "Cu": "4 Zn at 2.49 Å, 4 Pt at 2.96 Å and 4 La at 3.40 Å [distorted cuboctahedron]", "Zn1 and Zn2": "4 Pt at 2.59 Å, 4 Zn at 2.96 Å and 4 La at 3.45 Å [distorted cuboctahedron]", "Zn3": "3 Pt (2 at 2.49 and 1 at 2.55 Å), 2 Cu at 2.49 Å and 4 La at 3.25 Å"}, "lowest_mixture_of_other_formulas": [{"formula": "La3Pt4Zn4", "space_group": "Immm", "share_of_atoms": 0.55, "formation_energy_eV_per_atom": -0.963, "structure_is_from": "the Materials Project"}, {"formula": "LaPt2Zn4", "space_group": "P4_2/mnm", "share_of_atoms": 0.35, "formation_energy_eV_per_atom": -0.74, "structure_is_from": "Alexandria"}, {"formula": "Cu", "share_of_atoms": 0.1}], "energy_above_that_mixture_meV_per_atom": 52}, "structure": {"cell": {"a": 4.188, "c": 10.84}, "sites": [["La", "2g", 0, 0.5, 0.2474], ["Pt", "1a", 0, 0, 0], ["Pt", "2g", 0, 0.5, 0.6401], ["Cu", "1b", 0.5, 0.5, 0], ["Zn", "1c", 0.5, 0.5, 0.5], ["Zn", "1d", 0, 0, 0.5], ["Zn", "2g", 0, 0.5, 0.8752]], "relaxed_in": "r²SCAN", "before_relaxation": {"source": "a calculated one from the Alexandria database", "space_group": "P-4m2", "cell": {"a": 4.297, "c": 10.614}, "sites": [["La", "2g", 0, 0.5, 0.246], ["Pt", "1a", 0, 0, 0], ["Pt", "2g", 0, 0.5, 0.6385], ["Cu", "1b", 0.5, 0.5, 0], ["Zn", "1c", 0.5, 0.5, 0.5], ["Zn", "1d", 0, 0, 0.5], ["Zn", "2g", 0, 0.5, 0.8769]]}}, "notes_on_the_results": {"notes": ["No lower state came from starting with parallel or opposed spins."]}, "run_times": {"relaxation_and_ground_state": ["The learned potential PET-MAD, first guess at the structure, which DFT may not use (10 atoms): 13 s on 4 vCPUs (AMD EPYC).", "Our DFT code, r²SCAN single point, 8 runs (10 atoms): from 11 s (196 k-points, light settings) to 25 s (196 k-points, spin-polarised, light settings) on 4 vCPUs (AMD EPYC), summing to 2.6 min.", "Our DFT code, r²SCAN single point, 4 runs (20 atoms, spin-polarised, light settings): from 17 s (98 k-points) to 35 s (108 k-points) on 16 vCPUs (AMD EPYC), summing to 95 s.", "Our DFT code, r²SCAN relaxation (10 atoms, 196 k-points, 5 steps): 30 s on 4 vCPUs (AMD EPYC).", "Our DFT code, r²SCAN single point with band energies (10 atoms, 256 k-points, bands at 115 k-points): 14 s on 16 vCPUs (AMD EPYC).", "Our DFT code, r²SCAN single point with density of states (10 atoms, 147 k-points, 1,176-point k-mesh for the density of states): 32 s on 4 vCPUs (AMD EPYC).", "Our DFT code, r²SCAN+SOC single point with density of states (10 atoms, 147 k-points, 1,176-point k-mesh for the density of states): 45 s on 16 vCPUs (AMD EPYC).", "Together these used 56 vCPU-minutes."]}}